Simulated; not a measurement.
{"formula": "BaGa2Bi2", "space_group": "I4/mmm", "property": "orbital make-up of the electronic states", "method": {"name": "r²SCAN+rVV10, with Löwdin's projections of the states", "program": "our DFT code", "known_error": "In our tests on 61 crystals, our DFT code and VASP agreed within 0.05 eV on a centre and 1 point on a share nine times in ten, but another choice of orbitals often changes a share by 10 to 60% of itself, and typically moves a centre by 0.1 eV, or by 0.3 for an early metal's d and 0.7 for a metal's p."}, "notes": ["Our DFT code projects the states on free atoms' orbitals, made orthogonal by Löwdin's method, and our own script averages over energy, so counts and shares are approximate.", "A shell's centre is the mean energy of the middle 80% of its filled states, over all its element's atoms, and its marks are the means around their 10% and 90% points. Its count includes its share of the bonds, so a formally empty shell has one too.", "Energies are from the Fermi level, and states are counted down to −17 eV. A shell may have gaps between its marks, so its centre is a mean and needn't be a level. Weight in a distant band can pull a mark far out, and the centre too.", "Densities of states are of both spins, and are converged to about 5%, except beside narrow peaks and in dips. Those at the Fermi level are averaged over about 0.1 eV, so beside a steep edge they take in its tail.", "The rest of the states lies in shells that aren't named, such as most elements' outer s, or in no orbital, as between the atoms. Most metals' empty p shells aren't projected on, so their neighbours' counts and shares take in part of that weight.", "The empty d shell of Ba is projected on for the shares, and not for the counts.", "The d shell of Ba is wide enough to take in part of the neighbours' states, so its weight at the Fermi level can be too high.", "These states are calculated without spin–orbit coupling, which would split Ba 5p and Bi 6p."], "caution": "The crystal's structure or ground state is in some doubt; see the notes after the results.", "structure": {"cell": {"a": 5.436, "c": 9.873}, "sites": [["Ba", "2a", 0, 0, 0], ["Ga", "4e", 0, 0, 0.3709], ["Bi", "4d", 0, 0.5, 0.25]], "relaxed_in": "r²SCAN+rVV10", "starting_structure": "a calculated one from the Alexandria database"}, "values": {"filled_shells": {"Ba 5p": {"electrons_per_atom": 6.0, "centre_eV": -14.35, "lower_mark_eV": -14.5, "upper_mark_eV": -13.7}, "Ga 4s": {"electrons_per_atom": 1.3, "centre_eV": -6.33, "lower_mark_eV": -9.4, "upper_mark_eV": -2.4}, "Ga 4p": {"electrons_per_atom": 2.1, "centre_eV": null, "lower_mark_eV": null, "upper_mark_eV": -0.8}, "Bi 6s": {"electrons_per_atom": 1.7, "centre_eV": -10.95, "lower_mark_eV": -12.3, "upper_mark_eV": -5.9}, "Bi 6p": {"electrons_per_atom": 3.5, "centre_eV": -2.7, "lower_mark_eV": -6.5, "upper_mark_eV": -0.7}}, "states_at_the_fermi_level_per_eV_per_atom": 0.3, "mean_states_per_eV_per_atom_in_ranges_from_the_fermi_level": {"−1.5 to 0 eV": 0.43, "−0.3 to 0 eV": 0.36, "0 to 0.3 eV": 0.3, "0 to 1.5 eV": 0.5}, "shares_at_the_fermi_level_percent": {"Bi 6p": 44, "Ga 4p": 23, "Ba 5d": 14, "Ga 4s": 11, "Bi 6s": 3, "the rest": 4}, "states_at_the_fermi_level_per_eV_per_atom_of_its_element": {"Ba 5d": 0.22, "Ga 4s": 0.08, "Ga 4p": 0.17, "Bi 6s": 0.025, "Bi 6p": 0.33}}, "ground_state": {"method": "r²SCAN+rVV10", "program": "our DFT code", "energy_above_hull_meV_per_atom": 101, "magnetic_order": "none"}, "notes_on_the_results": {"notes": ["Part of Ga 4p lies far down, among the s bands, which pull its lower mark down to −10.9 eV, and can pull its centre too, which comes out at −3.62 eV, so neither is given as a value.", "Within 1.5 eV of the Fermi level the density of states, per eV and atom and averaged over about 0.1 eV, is highest (0.76) at +1.25 eV. Within 1.5 eV of the Fermi level it is lowest (0.30) at +0.10 eV.", "The remaining notes are on the crystal's structure and ground state.", "The crystal lies 101 meV per atom above another structure of this formula, one built by analogy with a form of BaGa₂Sb₂, in space group Pnma.", "Spin–orbit coupling takes the ground state's density of states at the Fermi level from 0.30 to 0.37 per eV per atom."]}, "run_times": {"this_property": ["Our DFT code, r²SCAN+rVV10 single point with density of states, 2 runs (5 atoms, 8×8×8 k-mesh, 14×14×14 k-mesh for the density of states): 13 to 22 s each on 16 vCPUs (Intel Xeon).", "Of these, the runs added for the analysis of the shells (methods run: r²SCAN+rVV10) used 5.9 vCPU-minutes.", "Of these, the runs added for the analysis of the Fermi level (methods run: r²SCAN+rVV10) used 3.5 vCPU-minutes.", "A calculation may also rest on runs that weren't added for it."]}}